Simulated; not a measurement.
{"material": "amorphous SiO₂/largely crystalline HfO₂ with an oxide layer of 50% B and 50% Ce", "family": "dipole layers between amorphous silica and largely crystalline hafnia", "design": {"dopant": "B", "codopant": "Ce", "share": 50}, "added_cations_1e14_per_cm2": {"B": 3.63, "Ce": 3.63}, "method": "Learned potentials made this structure. NEP89 quenched the two films, and PET-MAD relaxed them, and then, with every mass set to 25 u, melted the middle of the stack at 5000 K, held it at 3200 K for 4.5 ps, cooled it to 1400 K in 9 ps and then to 100 K, and relaxed it. r²SCAN at 500 eV (PAW, Γ point, dipole correction) then relaxed it for up to 12 steps, towards 0.12 eV/Å. Atoms tagged 0 stayed where the potentials put them, and those tagged 2 moved as one body. The undoped stacks' and crystalline oxides' values were calculated beforehand in the DFT code, with the same PAW files. A threshold shift is the vacuum step of a blank, which is the same stack with a layer of HfO₂, less this stack's.", "check_against_measurements": "This method missed its check: for six elements, differences between mean shifts were 0.32 V off, where 0.25 was allowed and predicting no change gives 0.44. That supports a large change's direction, and not its size. The other quantities are unchecked. No measured shift was compared for B. No measured shift was compared for Ce.", "limits": "There is no silicon channel, gate metal or fixed charge, and the layer was put at the interface by hand. The potentials have no explicit long-range electrostatics. PET-MAD's energies favour large dipoles more than r²SCAN's do, so it probably exaggerates differences between layers. The slab's free faces can set its gap. The melt's height is fixed by an assumed volume for each oxide, which the added thickness mostly repeats.", "note": "This is one small glass. Its step scatters from glass to glass by 0.6 to 1.2 V, depending on the layer, so only the mean of many is a prediction. A state's shares are as the DFT code divides it among the atoms, and another division would give other shares.", "zero_of_the_shifts": "The blank only adds HfO₂ to HfO₂, which should shift nothing, yet its vacuum step lies 0.26 ± 0.05 V from that of the stack with no layer, for an unknown cause. So the zero of these shifts is unsure by about that much, and those from the blank were mostly more negative than the measured ones.", "threshold_shift_of_all_cells_V": {"mean": -0.518, "standard_error": 0.064, "cells": 124, "mean_from_the_stack_with_no_layer": -0.257}, "r2SCAN": {"vacuum_step_hafnia_less_silica_eV": -1.36, "slab_gap_eV": 1.148, "highest_filled_state_shares": {"O": 0.94, "Si": 0.0, "Hf": 0.05, "Ce": 0.0, "B": 0.0}, "lowest_empty_state_shares": {"O": 0.03, "Si": 0.0, "Hf": 0.0, "Ce": 0.96, "B": 0.0}, "threshold_shift_V": 0.27, "largest_force_left_eV_per_angstrom": 0.519, "dopants": {"B": {"effective_coordination_number": 2.73, "oxygen_bond_angstrom": 1.345, "share_of_its_oxygens_on_Si": 0.0, "share_of_its_oxygens_on_Hf": 0.82}, "Ce": {"effective_coordination_number": 5.16, "oxygen_bond_angstrom": 2.254, "share_of_its_oxygens_on_Si": 0.21, "share_of_its_oxygens_on_Hf": 0.68}}, "Si_O_Si_bridges": 46, "oxygens_on_one_Si": 4, "O_O_bonds": 0}, "structure_from_the_learned_potentials": {"cell_angstrom": [10.5, 10.5, 29.0], "elements": "O O O Si O O Si Si O O O O O O Si O O Si Si O O O Si O O Si Si Si Si O O O Si Si O O O O O O O O O Si O Si O O O O O O Si Si Si O Si O Si O Si O O Si O Si Si O O O O O O O Hf Hf O O O Hf O O O Hf O Hf Hf O O O O Hf O Hf O O Hf O Hf O Hf O O Hf O Hf O O O O O O Hf O O O O Hf Hf Hf O O O O O Hf O Hf O O O Hf Hf Hf O O Hf O Hf O O O O O Ce O O O B O Ce B O O Ce O O O B O O O B O O Ce", "tags": "0101010001001100011110011111000000101000011100110011001110000000111100112121111221111222211111112111122221221222211122112221111212112112212211211111111111111111111111", "positions_angstrom": [[1.491, 1.993, 8.653], [2.349, 4.005, 10.185], [9.067, 2.102, 5.147], [5.072, 8.924, 11.391], [9.126, 8.83, 7.304], [1.894, 6.07, 11.63], [10.117, 4.784, 8.028], [3.852, 3.66, 6.316], [1.049, 8.034, 7.371], [3.8, 9.964, 11.448], [8.272, 7.332, 5.304], [5.706, 0.946, 7.874], [7.305, 2.176, 9.568], [0.308, 10.111, 8.902], [5.2, 6.271, 6.93], [8.322, 10.027, 5.109], [3.523, 3.583, 7.876], [0.66, 0.999, 9.628], [1.947, 4.483, 11.674], [0.398, 4.08, 11.989], [8.624, 8.817, 11.578], [2.605, 4.09, 5.403], [10.39, 8.672, 8.307], [1.561, 0.689, 10.946], [9.338, 6.267, 11.587], [8.445, 2.213, 10.725], [7.679, 10.066, 11.246], [9.664, 4.733, 11.175], [1.323, 4.971, 5.778], [8.034, 4.657, 5.501], [4.728, 7.453, 5.924], [4.507, 6.543, 8.378], [7.152, 0.854, 8.625], [3.943, 8.838, 6.22], [2.766, 7.869, 10.109], [4.949, 4.838, 6.226], [10.055, 4.752, 9.605], [9.481, 3.463, 7.324], [6.614, 1.457, 5.428], [8.233, 0.871, 7.406], [0.058, 4.29, 5.038], [7.502, 10.13, 9.619], [3.158, 1.417, 12.863], [3.987, 7.938, 9.037], [1.112, 4.947, 7.406], [1.286, 8.006, 5.759], [9.856, 1.833, 10.044], [3.726, 1.854, 10.083], [4.82, 10.1, 5.794], [6.773, 6.34, 7.191], [8.438, 3.689, 11.389], [9.906, 7.692, 9.48], [9.26, 3.594, 5.707], [5.319, 1.043, 6.283], [2.804, 2.87, 9.143], [5.244, 8.598, 9.809], [3.143, 0.948, 11.314], [9.29, 6.03, 7.389], [9.034, 8.709, 5.68], [0.013, 8.662, 5.03], [8.076, 6.075, 6.308], [2.578, 8.879, 5.37], [1.52, 6.485, 5.281], [8.101, 0.973, 5.783], [6.282, 9.814, 11.971], [2.069, 7.637, 11.575], [9.718, 7.761, 11.075], [0.613, 8.348, 11.632], [3.565, 8.89, 7.799], [4.25, 2.17, 5.887], [2.649, 8.08, 13.02], [8.188, 1.011, 11.791], [6.973, 5.381, 23.263], [2.959, 6.142, 15.137], [4.261, 5.618, 23.363], [4.61, 8.893, 19.803], [0.25, 0.714, 17.366], [1.168, 0.009, 19.83], [7.095, 4.11, 19.986], [4.378, 1.716, 23.402], [8.285, 0.267, 23.405], [7.594, 1.805, 15.288], [4.588, 3.414, 19.294], [4.301, 9.833, 16.381], [2.933, 4.044, 12.828], [7.042, 7.309, 22.577], [1.479, 3.574, 21.794], [5.339, 7.331, 23.796], [0.059, 3.499, 23.382], [8.113, 1.32, 18.279], [3.671, 7.255, 20.291], [9.409, 7.823, 19.882], [8.08, 10.202, 16.151], [9.635, 1.194, 15.752], [8.456, 1.276, 21.0], [5.954, 8.56, 17.1], [9.635, 9.089, 23.198], [3.334, 0.849, 15.527], [3.862, 5.413, 19.441], [5.178, 3.356, 16.228], [1.324, 9.625, 17.99], [8.101, 8.067, 23.97], [8.388, 6.191, 21.432], [9.251, 5.118, 22.957], [5.768, 1.965, 21.97], [0.584, 5.079, 18.977], [2.792, 2.125, 22.321], [4.971, 5.406, 21.548], [0.367, 5.065, 16.802], [2.407, 5.031, 22.8], [3.056, 0.008, 23.562], [8.56, 9.022, 21.488], [6.463, 3.887, 21.815], [6.17, 10.386, 19.639], [3.56, 9.792, 21.213], [0.071, 5.02, 21.382], [10.334, 6.778, 23.443], [4.25, 8.945, 23.032], [4.353, 6.973, 13.978], [1.586, 6.785, 16.398], [4.708, 3.666, 23.877], [5.569, 0.026, 23.523], [8.096, 3.306, 22.861], [9.314, 6.026, 18.919], [9.344, 9.633, 18.951], [7.34, 5.766, 18.665], [5.381, 6.026, 18.399], [9.462, 1.81, 22.739], [5.22, 4.862, 14.01], [0.283, 0.361, 23.35], [7.423, 7.866, 19.233], [9.877, 1.346, 19.364], [6.905, 0.126, 21.897], [7.472, 9.768, 18.195], [5.976, 0.612, 16.716], [2.954, 7.359, 23.258], [1.764, 0.229, 21.829], [4.388, 8.96, 14.637], [1.371, 6.836, 22.051], [5.876, 8.78, 21.629], [0.418, 1.856, 21.265], [10.405, 3.198, 18.96], [0.913, 8.805, 22.166], [0.791, 7.078, 20.173], [6.82, 4.621, 15.359], [3.488, 9.661, 18.316], [8.661, 5.593, 14.264], [4.993, 7.521, 12.15], [9.612, 6.326, 14.589], [9.91, 3.145, 15.761], [6.123, 2.611, 18.311], [6.44, 7.42, 16.442], [1.745, 3.468, 15.692], [2.397, 5.883, 18.075], [2.254, 10.129, 14.019], [0.452, 7.917, 17.77], [0.312, 0.362, 14.449], [0.124, 7.045, 14.874], [7.137, 0.729, 15.944], [5.851, 6.914, 15.331], [2.19, 4.352, 20.113], [7.414, 4.154, 17.384], [0.506, 3.876, 16.081], [2.268, 8.896, 16.204], [7.537, 6.709, 16.809], [3.586, 3.306, 14.691]]}, "structure_after_r2SCAN": {"cell_angstrom": [10.5, 10.5, 29.0], "elements": "O O O Si O O Si Si O O O O O O Si O O Si Si O O O Si O O Si Si Si Si O O O Si Si O O O O O O O O O Si O Si O O O O O O Si Si Si O Si O Si O Si O O Si O Si Si O O O O O O O Hf Hf O O O Hf O O O Hf O Hf Hf O O O O Hf O Hf O O Hf O Hf O Hf O O Hf O Hf O O O O O O Hf O O O O Hf Hf Hf O O O O O Hf O Hf O O O Hf Hf Hf O O Hf O Hf O O O O O Ce O O O B O Ce B O O Ce O O O B O O O B O O Ce", "tags": "0101010001001100011110011111000000101000011100110011001110000000111100112121111221111222211111112111122221221222211122112221111212112112212211211111111111111111111111", "positions_angstrom": [[1.491, 1.993, 8.653], [2.467, 3.812, 10.314], [9.067, 2.102, 5.147], [5.112, 8.897, 11.381], [9.126, 8.83, 7.304], [1.728, 6.012, 11.335], [10.117, 4.784, 8.028], [3.852, 3.66, 6.316], [1.049, 8.034, 7.371], [3.804, 9.91, 11.574], [8.272, 7.332, 5.304], [5.706, 0.946, 7.874], [7.321, 2.176, 9.566], [0.31, 10.11, 8.91], [5.2, 6.271, 6.93], [8.322, 10.027, 5.109], [3.523, 3.583, 7.876], [0.677, 0.991, 9.637], [1.926, 4.46, 11.692], [0.385, 4.01, 11.985], [8.667, 8.831, 11.58], [2.605, 4.09, 5.403], [10.39, 8.672, 8.307], [1.613, 0.675, 10.937], [9.36, 6.264, 11.592], [8.457, 2.213, 10.727], [7.7, 10.064, 11.242], [9.674, 4.725, 11.175], [1.323, 4.971, 5.778], [8.034, 4.657, 5.501], [4.728, 7.453, 5.924], [4.507, 6.543, 8.378], [7.152, 0.854, 8.625], [3.943, 8.838, 6.22], [2.806, 7.894, 10.118], [4.949, 4.838, 6.226], [10.063, 4.732, 9.606], [9.481, 3.463, 7.324], [6.614, 1.457, 5.428], [8.233, 0.871, 7.406], [0.058, 4.29, 5.038], [7.511, 10.13, 9.619], [3.294, 1.515, 12.774], [4.003, 7.948, 9.029], [1.112, 4.947, 7.406], [1.286, 8.006, 5.759], [9.878, 1.82, 10.077], [3.8, 1.697, 9.964], [4.82, 10.1, 5.794], [6.773, 6.34, 7.191], [8.434, 3.692, 11.391], [9.946, 7.7, 9.501], [9.26, 3.594, 5.707], [5.319, 1.043, 6.283], [2.851, 2.795, 9.131], [5.243, 8.664, 9.782], [3.199, 0.919, 11.272], [9.29, 6.03, 7.389], [9.034, 8.709, 5.68], [0.013, 8.662, 5.03], [8.076, 6.075, 6.308], [2.578, 8.879, 5.37], [1.52, 6.485, 5.281], [8.101, 0.973, 5.783], [6.3, 9.813, 11.968], [2.079, 7.548, 11.54], [9.763, 7.76, 11.098], [0.659, 8.334, 11.686], [3.565, 8.89, 7.799], [4.25, 2.17, 5.887], [2.753, 7.833, 12.979], [8.186, 1.013, 11.796], [7.367, 5.293, 23.214], [3.234, 6.174, 15.234], [4.655, 5.53, 23.314], [4.961, 8.628, 19.77], [0.602, 0.771, 17.317], [1.571, -0.034, 19.77], [7.4, 4.064, 19.915], [4.772, 1.628, 23.353], [8.679, 0.179, 23.356], [7.936, 1.898, 15.28], [4.941, 3.68, 18.922], [4.669, 9.739, 16.299], [2.854, 4.303, 12.985], [7.437, 7.221, 22.527], [1.873, 3.486, 21.745], [5.734, 7.243, 23.747], [0.453, 3.411, 23.333], [8.4, 1.384, 18.244], [3.709, 7.218, 20.556], [9.852, 7.891, 19.724], [8.458, 10.274, 16.087], [10.01, 1.229, 15.7], [8.808, 1.222, 20.954], [6.376, 8.569, 16.858], [10.03, 9.001, 23.149], [3.704, 0.747, 15.403], [4.145, 5.511, 19.496], [5.498, 3.286, 16.019], [1.713, 9.7, 17.927], [8.496, 7.979, 23.92], [8.782, 6.103, 21.383], [9.646, 5.03, 22.908], [6.162, 1.877, 21.92], [0.89, 5.05, 19.024], [3.186, 2.037, 22.272], [5.366, 5.318, 21.499], [0.781, 5.044, 16.833], [2.801, 4.943, 22.751], [3.45, -0.08, 23.513], [8.954, 8.934, 21.438], [6.857, 3.799, 21.766], [6.46, 10.252, 19.534], [3.954, 9.72, 21.166], [0.426, 4.872, 21.304], [10.729, 6.69, 23.393], [4.645, 8.857, 22.983], [4.544, 6.829, 13.898], [1.875, 6.824, 16.451], [5.103, 3.578, 23.828], [5.963, -0.062, 23.474], [8.49, 3.218, 22.812], [9.611, 5.997, 18.827], [9.669, 9.772, 18.93], [7.651, 5.802, 18.701], [5.725, 6.684, 18.953], [9.857, 1.722, 22.69], [5.395, 4.823, 13.888], [0.678, 0.273, 23.301], [7.953, 7.912, 19.018], [10.208, 1.326, 19.349], [7.299, 0.038, 21.848], [7.802, 9.776, 18.116], [6.304, 0.601, 16.607], [3.348, 7.271, 23.209], [2.159, 0.141, 21.78], [4.569, 8.857, 14.547], [1.765, 6.748, 22.002], [6.27, 8.692, 21.58], [0.794, 1.776, 21.203], [10.732, 3.178, 18.94], [1.307, 8.717, 22.116], [1.071, 6.932, 20.142], [7.056, 4.591, 15.256], [3.888, 9.47, 18.228], [8.968, 5.518, 14.259], [5.121, 7.465, 12.073], [9.876, 6.287, 14.676], [10.346, 3.166, 15.714], [6.466, 2.568, 18.204], [6.748, 7.376, 16.268], [2.2, 3.388, 15.866], [2.754, 6.024, 18.115], [2.551, 10.021, 13.974], [0.744, 8.026, 17.86], [0.656, 0.367, 14.393], [0.333, 7.05, 14.984], [7.495, 0.779, 15.888], [6.141, 6.874, 15.15], [2.572, 4.331, 20.077], [7.545, 4.217, 17.364], [0.941, 3.846, 16.135], [2.533, 8.901, 16.135], [7.718, 6.563, 16.74], [3.844, 3.147, 14.554]]}, "run_times": ["melt and quench of 2 cells with the learned potential PET-MAD, 64 runs (166 atoms): 3,548 to 6,232 s each on 4 vCPUs (AMD EPYC, Intel Xeon).", "r²SCAN relaxation, 127 runs (166 atoms): 503 to 9,206 s each on 16 vCPUs (AMD EPYC, Intel Xeon).", "HSE06 single point, 4 runs (166 atoms): 653 to 1,732 s each on 16 vCPUs (AMD EPYC, Intel Xeon)."]}